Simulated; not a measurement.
{"formula": "Fe7Al", "space_group": "I4/mmm", "property": "dilute substitutional solute", "of": {"solute": "Sn"}, "method": {"name": "r²SCAN supercell, relaxed in a fixed cell and corrected for its strain", "program": "dft", "known_error": "In pure non-magnetic metals, plain r²SCAN missed 22 measured heats of solution by 0.13 eV on average and up to 0.5, 32 changes of volume by 0.6 Å³ and up to 3.8, with transition metals' the worst, and 18 bindings with a vacancy by 0.07 eV and up to 0.2, and all three heats at saturation were 0.3 to 0.7 eV too high; no compound was checked; no magnet was checked in this functional."}, "notes": ["One atom of Sn took the place of one of Al or Fe in a ferromagnetic supercell of 72 atoms that repeats every 10.4 Å, and the atoms were relaxed in the fixed cell. Each of four unlike sites was calculated.", "An element's sites are numbered in the order in which the structure lists them.", "The remaining notes are on the crystal's structure and ground state.", "r²SCAN puts the magnetic metals Cr, Fe and Co too low in energy beside many of their compounds, so one that has been made can seem unstable, most of all where that element is among its competing phases.", "r²SCAN can give a metal moments that are too large, or that the real one lacks, and can choose the wrong order."], "structure": {"cell": {"a": 4.067, "c": 11.473}, "sites": [["Fe", "2a", 0, 0, 0], ["Fe", "4e", 0, 0, 0.2523], ["Fe", "8g", 0, 0.5, 0.1286], ["Al", "2b", 0, 0, 0.5]], "relaxed_in": "r²SCAN", "starting_structure": "a calculated one from the Alexandria database"}, "values": {"replaces": "Al", "heat_of_solution_from_its_element_eV": 0.37, "chemical_potential_of_the_replaced_atom_for_that_heat_from_its_element_eV": -0.83, "heat_of_solution_at_saturation_eV": 0.37, "change_of_volume_Å3_per_solute_atom": 7.5}, "ground_state": {"method": "r²SCAN", "program": "dft", "energy_above_hull_meV_per_atom": 5, "magnetic_order": "ferromagnetic"}, "notes_on_the_results": {"notes": ["Its heat of solution on Al is 0.37 eV, counted from grey Sn (space group Fd-3m). That is for the growth of the host that favours the solute most, with a chemical potential, counted from the element at 0 K, of −0.83 eV for Al, in equilibrium with elemental Fe and solid Fe₅Al (structure by analogy). The heat would be 0.68 eV on Fe2, 1.02 eV on Fe3 and 1.23 eV on Fe1, in the growth that favours each. None of the compounds of Sn that were calculated would form first in that growth, so the heat at saturation is the same. The higher the heat at saturation, the less dissolves. r²SCAN puts grey tin about 0.1 eV too low beside the metal, which raises a heat that is counted from it.", "With the Sn on Al, relaxing moves the nearest atoms: 14 Fe by 0.05 Å outwards on average. The Sn stays on the site, and as nearest neighbours has 14 Fe at 2.58 to 2.90 Å. By the cell's stress and the host's bulk modulus, each atom of Sn would swell the crystal by 7.5 Å³, or 64% of a mean atom's volume. For the fixed cell's strain, 0.02 eV has been taken off its energy there. For a large misfit, larger cells changed the heats by up to 0.2 eV in our three tests, and may change them by more. The Sn has next to no moment. It changes the crystal's net moment by +0.10 μB.", "On Fe2 the Sn would change the volume by +11.2 Å³, and has 13 Fe at 2.56 to 2.85 Å and 1 Al at 3.06 Å. On Fe3 it would change the volume by +9.8 Å³, and has 12 Fe at 2.57 to 2.92 Å and 2 Al at 2.70 Å. On Fe1 it would change the volume by +13.1 Å³, and has 10 Fe at 2.60 to 2.85 Å and 4 Al at 2.96 Å.", "No site between the atoms was calculated. Each cell was relaxed again after the Sn had been pushed 0.3 Å off its place, so that no symmetry could hold it. That gained no more than 0.02 eV. A lower form may still have been missed. Zero-point motion and the entropy of vibrations are left out."]}, "run_times": {"this_property": ["Choice of a supercell: 2 s on 16 vCPUs (AMD EPYC).", "r²SCAN single point (8 atoms, 1,728 k-points, spin-polarised): 38 s on 4 vCPUs (Intel Xeon 6975P-C).", "r²SCAN single point, 6 runs (spin-polarised): from 15 s (8 atoms, 1,728 k-points) to 20 min (72 atoms, 192 k-points) on 16 vCPUs (Intel Xeon), summing to 33 min.", "r²SCAN relaxation in a fixed cell, 12 runs (72 atoms, 3×3×3 k-mesh, spin-polarised): from 39 s to 7.5 min (both of those: 5 steps) on 16 vCPUs, summing to 36 min.", "Together these used 18 vCPU-hours.", "Its runs, timed or not, include those on the perfect crystal, but not any shared ones behind its elements' energies and its competing phases."]}}